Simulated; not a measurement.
{"material": "amorphous Nb₀.₈Y₀.₂O₂.₃ on GaN", "family": "amorphous insulators on GaN and silicon carbide", "design": {"channel": "GaN", "host": "Nb", "guest": "Y", "share": 0.2, "nitrogen": 0}, "what": "one periodic stack of amorphous Nb₀.₈Y₀.₂O₂.₃ and GaN(0001), with two interfaces", "formula": "Ga120Nb24Y6H18N120O78", "method": "Quenched from the melt with the learned potential PET-MAD, and partly relaxed in r²SCAN with the channel's inner planes held. The barriers use this stack's line-up, HSE06 edges for the channel, and dielectric-dependent PBE0 edges for the vibrating glass. The channel is two mirrored halves, whose backs are capped with hydrogen and face each other across a gap.", "check_against_measurements": {"summary": "Barriers for holes were compared with 18 photoemission values from three groups, mostly of simple oxides on GaN. A change of insulator within one group's values was 0.63 eV off, against 1.03 eV for predicting no change, but among the metal oxides alone it was hardly better than predicting no change. Barriers for electrons failed the same check (1.6 eV off, no better than no change), and oxynitrides, the interface's own dipole and the other properties are unchecked.", "properties": {"barrier for holes": {"bar": "missed, with an error in a change of 0.63 eV, where 0.5 was allowed and predicting no change gives 1.03", "least_change_taken_as_resolved": "0.65 eV"}}, "failed": {"barrier for electrons": "an error in a change of 1.63 eV, against a bar of 0.50 and 1.60 for predicting no change"}}, "known_limit": "Against 12 measured cases on GaN and SiC, ten of this method's conduction edges were within about 0.8 eV, as often high as low. MgO's was about 3 eV too low, and that of an oxide of Al and Ti 1.5 eV too high. So a change in the barrier for electrons between insulators was no better than predicting none.", "caveats": ["By our own rule, a cell is partly crystallised if its cations' strongest Bragg peak is over half a perfect crystal's. Glassy ones have 0.15 to 0.4 of it, and some lie between.", "The hybrid's gaps of these glasses can miss those of real films by about 2 eV either way. Silica's is 9.9 eV against a measured 8.9 (Afanas'ev and Stesmans, 2000), and MgO's barriers on GaN are 2.3 eV for holes and 0.1 for electrons, against a measured 1.2 and 2.8 (Supardan and colleagues, 2019)."], "quench_ps": 14.1, "partly_crystallised": false, "strongest_bragg_peak_of_the_cations": 0.233, "barriers_ev": {"electrons": 1.226, "holes": 0.925}, "r2scan_gap_at_one_k_point_ev": 2.288, "largest_force_left_ev_angstrom": 0.119, "structure_from_learned_potential": {"lattice_angstrom": [[9.567, 5.524, 0.0], [-9.567, 5.524, 0.0], [0.0, 0.0, 47.133]], "sites_fractional": [["Ga", 0.9977, 0.498, 0.5974], ["Ga", 0.1666, 0.8334, 0.595], ["Ga", 0.996, 0.9937, 0.5953], ["Ga", 0.1653, 0.3311, 0.5947], ["Ga", 0.3337, 0.6688, 0.5957], ["Ga", 0.3304, 0.161, 0.5908], ["Ga", 0.5003, 0.4992, 0.5937], ["Ga", 0.6622, 0.8352, 0.5966], ["Ga", 0.4978, 0.9988, 0.5956], ["Ga", 0.6682, 0.3346, 0.5952], ["Ga", 0.8344, 0.6648, 0.5953], ["Ga", 0.8403, 0.1714, 0.597], ["N", 0.1642, 0.6644, 0.5829], ["N", 0.3329, 0.9963, 0.5801], ["N", 0.1614, 0.1627, 0.581], ["N", 0.3325, 0.5003, 0.5819], ["N", 0.4988, 0.8341, 0.5811], ["N", 0.5002, 0.3316, 0.5807], ["N", 0.6672, 0.6689, 0.583], ["N", 0.8311, 0.9999, 0.5824], ["N", 0.6688, 0.166, 0.5834], ["N", 0.8347, 0.4995, 0.5812], ["N", 0.9994, 0.8305, 0.5809], ["N", 0.0029, 0.3362, 0.5817], ["Ga", 0.1659, 0.6658, 0.541], ["Ga", 0.3334, 0.9984, 0.5394], ["Ga", 0.1648, 0.1659, 0.5398], ["Ga", 0.3329, 0.5003, 0.5403], ["Ga", 0.5001, 0.8335, 0.5403], ["Ga", 0.5011, 0.3336, 0.5396], ["Ga", 0.6675, 0.6679, 0.5407], ["Ga", 0.8328, 0.0002, 0.5409], ["Ga", 0.6672, 0.1664, 0.5411], ["Ga", 0.8342, 0.5002, 0.5403], ["Ga", 0.0001, 0.8331, 0.5401], ["Ga", 1.0, 0.3339, 0.5405], ["N", 0.0, 0.5, 0.5266], ["N", 0.1667, 0.8333, 0.5266], ["N", 0.0, 0.0, 0.5266], ["N", 0.1667, 0.3333, 0.5266], ["N", 0.3333, 0.6667, 0.5266], ["N", 0.3333, 0.1667, 0.5266], ["N", 0.5, 0.5, 0.5266], ["N", 0.6667, 0.8333, 0.5266], ["N", 0.5, 0.0, 0.5266], ["N", 0.6667, 0.3333, 0.5266], ["N", 0.8333, 0.6667, 0.5266], ["N", 0.8333, 0.1667, 0.5266], ["Ga", 0.0, 0.5, 0.4851], ["Ga", 0.1667, 0.8333, 0.4851], ["Ga", 0.0, 0.0, 0.4851], ["Ga", 0.1667, 0.3333, 0.4851], ["Ga", 0.3333, 0.6667, 0.4851], ["Ga", 0.3333, 0.1667, 0.4851], ["Ga", 0.5, 0.5, 0.4851], ["Ga", 0.6667, 0.8333, 0.4851], ["Ga", 0.5, 0.0, 0.4851], ["Ga", 0.6667, 0.3333, 0.4851], ["Ga", 0.8333, 0.6667, 0.4851], ["Ga", 0.8333, 0.1667, 0.4851], ["N", 0.1667, 0.6667, 0.4715], ["N", 0.3333, 1.0, 0.4715], ["N", 0.1667, 0.1667, 0.4715], ["N", 0.3333, 0.5, 0.4715], ["N", 0.5, 0.8333, 0.4715], ["N", 0.5, 0.3333, 0.4715], ["N", 0.6667, 0.6667, 0.4715], ["N", 0.8333, 1.0, 0.4715], ["N", 0.6667, 0.1667, 0.4715], ["N", 0.8333, 0.5, 0.4715], ["N", 0.0, 0.8333, 0.4715], ["N", 1.0, 0.3333, 0.4715], ["Ga", 0.1667, 0.6667, 0.43], ["Ga", 0.3333, 1.0, 0.43], ["Ga", 0.1667, 0.1667, 0.43], ["Ga", 0.3333, 0.5, 0.43], ["Ga", 0.5, 0.8333, 0.43], ["Ga", 0.5, 0.3333, 0.43], ["Ga", 0.6667, 0.6667, 0.43], ["Ga", 0.8333, 1.0, 0.43], ["Ga", 0.6667, 0.1667, 0.43], ["Ga", 0.8333, 0.5, 0.43], ["Ga", 0.0, 0.8333, 0.43], ["Ga", 1.0, 0.3333, 0.43], ["N", 0.0, 0.5, 0.4164], ["N", 0.1667, 0.8333, 0.4164], ["N", 0.0, 0.0, 0.4164], ["N", 0.1667, 0.3333, 0.4164], ["N", 0.3333, 0.6667, 0.4164], ["N", 0.3333, 0.1667, 0.4164], ["N", 0.5, 0.5, 0.4164], ["N", 0.6667, 0.8333, 0.4164], ["N", 0.5, 0.0, 0.4164], ["N", 0.6667, 0.3333, 0.4164], ["N", 0.8333, 0.6667, 0.4164], ["N", 0.8333, 0.1667, 0.4164], ["Ga", 0.0, 0.5, 0.3749], ["Ga", 0.1667, 0.8333, 0.3749], ["Ga", 0.0, 0.0, 0.3749], ["Ga", 0.1667, 0.3333, 0.3749], ["Ga", 0.3333, 0.6667, 0.3749], ["Ga", 0.3333, 0.1667, 0.3749], ["Ga", 0.5, 0.5, 0.3749], ["Ga", 0.6667, 0.8333, 0.3749], ["Ga", 0.5, 0.0, 0.3749], ["Ga", 0.6667, 0.3333, 0.3749], ["Ga", 0.8333, 0.6667, 0.3749], ["Ga", 0.8333, 0.1667, 0.3749], ["N", 0.1667, 0.6667, 0.3613], ["N", 0.3333, 1.0, 0.3613], ["N", 0.1667, 0.1667, 0.3613], ["N", 0.3333, 0.5, 0.3613], ["N", 0.5, 0.8333, 0.3613], ["N", 0.5, 0.3333, 0.3613], ["N", 0.6667, 0.6667, 0.3613], ["N", 0.8333, 1.0, 0.3613], ["N", 0.6667, 0.1667, 0.3613], ["N", 0.8333, 0.5, 0.3613], ["N", 0.0, 0.8333, 0.3613], ["N", 1.0, 0.3333, 0.3613], ["H", 0.3333, 1.0, 0.3397], ["H", 0.1667, 0.1667, 0.3397], ["H", 0.3333, 0.5, 0.3397], ["H", 0.5, 0.8333, 0.3397], ["H", 0.6667, 0.6667, 0.3397], ["H", 0.6667, 0.1667, 0.3397], ["H", 0.8333, 0.5, 0.3397], ["H", 0.0, 0.8333, 0.3397], ["H", 1.0, 0.3333, 0.3397], ["Ga", 0.0032, 0.5039, 1.0], ["Ga", 0.1705, 0.8341, 0.0012], ["Ga", 0.0035, 0.0022, 0.0012], ["Ga", 0.1692, 0.3332, 0.0001], ["Ga", 0.3369, 0.6675, 0.0016], ["Ga", 0.3326, 0.164, 0.0003], ["Ga", 0.5021, 0.5, 0.9989], ["Ga", 0.6693, 0.8352, 0.0005], ["Ga", 0.5034, 0.0029, 0.0005], ["Ga", 0.6713, 0.3388, 0.9989], ["Ga", 0.8375, 0.6697, 0.0005], ["Ga", 0.8364, 0.1688, 0.0], ["N", 0.1701, 0.6677, 0.0145], ["N", 0.3366, 0.0003, 0.0145], ["N", 0.1691, 0.1678, 0.0141], ["N", 0.3362, 0.4992, 0.0129], ["N", 0.5036, 0.836, 0.0133], ["N", 0.5006, 0.3323, 0.0126], ["N", 0.6676, 0.6671, 0.0134], ["N", 0.8349, 0.0021, 0.014], ["N", 0.6708, 0.1711, 0.0124], ["N", 0.8374, 0.5036, 0.0137], ["N", 0.0039, 0.8354, 0.0136], ["N", 0.0029, 0.3365, 0.013], ["Ga", 0.1668, 0.6667, 0.0555], ["Ga", 0.3337, 0.0001, 0.0554], ["Ga", 0.1672, 0.1668, 0.0553], ["Ga", 0.3339, 0.4994, 0.0549], ["Ga", 0.5007, 0.834, 0.0552], ["Ga", 0.5002, 0.3332, 0.0545], ["Ga", 0.6666, 0.6664, 0.0549], ["Ga", 0.8335, 0.0004, 0.0553], ["Ga", 0.6675, 0.1678, 0.0547], ["Ga", 0.834, 0.5004, 0.055], ["Ga", 0.0005, 0.8335, 0.0552], ["Ga", 0.0006, 0.334, 0.0548], ["N", 0.0, 0.5, 0.0687], ["N", 0.1667, 0.8333, 0.0687], ["N", 0.0, 0.0, 0.0687], ["N", 0.1667, 0.3333, 0.0687], ["N", 0.3333, 0.6667, 0.0687], ["N", 0.3333, 0.1667, 0.0687], ["N", 0.5, 0.5, 0.0687], ["N", 0.6667, 0.8333, 0.0687], ["N", 0.5, 0.0, 0.0687], ["N", 0.6667, 0.3333, 0.0687], ["N", 0.8333, 0.6667, 0.0687], ["N", 0.8333, 0.1667, 0.0687], ["Ga", 0.0, 0.5, 0.1102], ["Ga", 0.1667, 0.8333, 0.1102], ["Ga", 0.0, 0.0, 0.1102], ["Ga", 0.1667, 0.3333, 0.1102], ["Ga", 0.3333, 0.6667, 0.1102], ["Ga", 0.3333, 0.1667, 0.1102], ["Ga", 0.5, 0.5, 0.1102], ["Ga", 0.6667, 0.8333, 0.1102], ["Ga", 0.5, 0.0, 0.1102], ["Ga", 0.6667, 0.3333, 0.1102], ["Ga", 0.8333, 0.6667, 0.1102], ["Ga", 0.8333, 0.1667, 0.1102], ["N", 0.1667, 0.6667, 0.1238], ["N", 0.3333, 1.0, 0.1238], ["N", 0.1667, 0.1667, 0.1238], ["N", 0.3333, 0.5, 0.1238], ["N", 0.5, 0.8333, 0.1238], ["N", 0.5, 0.3333, 0.1238], ["N", 0.6667, 0.6667, 0.1238], ["N", 0.8333, 1.0, 0.1238], ["N", 0.6667, 0.1667, 0.1238], ["N", 0.8333, 0.5, 0.1238], ["N", 0.0, 0.8333, 0.1238], ["N", 1.0, 0.3333, 0.1238], ["Ga", 0.1667, 0.6667, 0.1653], ["Ga", 0.3333, 1.0, 0.1653], ["Ga", 0.1667, 0.1667, 0.1653], ["Ga", 0.3333, 0.5, 0.1653], ["Ga", 0.5, 0.8333, 0.1653], ["Ga", 0.5, 0.3333, 0.1653], ["Ga", 0.6667, 0.6667, 0.1653], ["Ga", 0.8333, 1.0, 0.1653], ["Ga", 0.6667, 0.1667, 0.1653], ["Ga", 0.8333, 0.5, 0.1653], ["Ga", 0.0, 0.8333, 0.1653], ["Ga", 1.0, 0.3333, 0.1653], ["N", 0.0, 0.5, 0.1789], ["N", 0.1667, 0.8333, 0.1789], ["N", 0.0, 0.0, 0.1789], ["N", 0.1667, 0.3333, 0.1789], ["N", 0.3333, 0.6667, 0.1789], ["N", 0.3333, 0.1667, 0.1789], ["N", 0.5, 0.5, 0.1789], ["N", 0.6667, 0.8333, 0.1789], ["N", 0.5, 0.0, 0.1789], ["N", 0.6667, 0.3333, 0.1789], ["N", 0.8333, 0.6667, 0.1789], ["N", 0.8333, 0.1667, 0.1789], ["Ga", 0.0, 0.5, 0.2204], ["Ga", 0.1667, 0.8333, 0.2204], ["Ga", 0.0, 0.0, 0.2204], ["Ga", 0.1667, 0.3333, 0.2204], ["Ga", 0.3333, 0.6667, 0.2204], ["Ga", 0.3333, 0.1667, 0.2204], ["Ga", 0.5, 0.5, 0.2204], ["Ga", 0.6667, 0.8333, 0.2204], ["Ga", 0.5, 0.0, 0.2204], ["Ga", 0.6667, 0.3333, 0.2204], ["Ga", 0.8333, 0.6667, 0.2204], ["Ga", 0.8333, 0.1667, 0.2204], ["N", 0.1667, 0.6667, 0.234], ["N", 0.3333, 1.0, 0.234], ["N", 0.1667, 0.1667, 0.234], ["N", 0.3333, 0.5, 0.234], ["N", 0.5, 0.8333, 0.234], ["N", 0.5, 0.3333, 0.234], ["N", 0.6667, 0.6667, 0.234], ["N", 0.8333, 1.0, 0.234], ["N", 0.6667, 0.1667, 0.234], ["N", 0.8333, 0.5, 0.234], ["N", 0.0, 0.8333, 0.234], ["N", 1.0, 0.3333, 0.234], ["H", 0.3333, 1.0, 0.2556], ["H", 0.1667, 0.1667, 0.2556], ["H", 0.3333, 0.5, 0.2556], ["H", 0.5, 0.8333, 0.2556], ["H", 0.6667, 0.6667, 0.2556], ["H", 0.6667, 0.1667, 0.2556], ["H", 0.8333, 0.5, 0.2556], ["H", 0.0, 0.8333, 0.2556], ["H", 1.0, 0.3333, 0.2556], ["O", 0.4866, 0.4888, 0.7246], ["Nb", 0.2117, 0.2532, 0.7631], ["Nb", 0.9994, 0.1736, 0.9403], ["O", 0.6933, 0.3843, 0.9609], ["O", 0.3234, 0.6104, 0.7429], ["O", 0.3584, 0.699, 0.634], ["O", 0.4487, 0.6733, 0.6869], ["O", 0.8211, 0.9726, 0.7352], ["Y", 0.9659, 0.0816, 0.8671], ["O", 0.094, 0.9061, 0.7443], ["O", 0.9762, 0.2786, 0.8506], ["O", 0.9883, 0.0007, 0.9619], ["O", 0.6878, 0.3649, 0.6334], ["O", 0.0968, 0.831, 0.8054], ["Y", 0.2921, 0.7553, 0.87], ["Nb", 0.6381, 0.7924, 0.8415], ["O", 0.1165, 0.567, 0.8549], ["Nb", 0.3399, 0.3135, 0.6494], ["O", 0.8288, 0.1146, 0.8059], ["O", 0.3589, 0.8785, 0.6816], ["O", 0.9248, 0.1881, 0.6901], ["Nb", 0.5068, 0.9247, 0.7889], ["O", 0.5328, 0.0346, 0.8166], ["O", 0.2802, 0.418, 0.7843], ["Nb", 0.3487, 0.122, 0.8691], ["O", 0.9849, 0.4749, 0.6366], ["O", 0.8658, 0.4259, 0.888], ["O", 0.0237, 0.2644, 0.9049], ["O", 0.3315, 0.3489, 0.6867], ["O", 0.8335, 0.6875, 0.9609], ["Nb", 0.2028, 0.9484, 0.7758], ["O", 0.498, 0.0145, 0.9608], ["Y", 0.8283, 0.002, 0.6618], ["O", 0.7742, 0.3421, 0.8323], ["O", 0.8314, 0.583, 0.7396], ["O", 0.3441, 0.2213, 0.7379], ["O", 0.311, 0.9493, 0.8557], ["Nb", 0.192, 0.66, 0.9413], ["O", 0.9638, 0.9491, 0.6333], ["O", 0.925, 0.9265, 0.8329], ["O", 0.1732, 0.5587, 0.9076], ["O", 0.2854, 0.8288, 0.915], ["Nb", 0.7964, 0.4854, 0.6626], ["Nb", 0.6629, 0.5068, 0.9386], ["O", 0.3319, 0.6629, 0.962], ["Nb", 0.326, 0.9997, 0.6603], ["O", 0.0223, 0.1358, 0.7714], ["Nb", 0.8224, 0.9839, 0.7749], ["Nb", 0.2299, 0.5686, 0.7795], ["O", 0.6959, 0.6553, 0.839], ["O", 0.0693, 0.4483, 0.8021], ["O", 0.8513, 0.3694, 0.684], ["O", 0.858, 0.1732, 0.9602], ["Y", 0.8799, 0.799, 0.7302], ["O", 0.6416, 0.8558, 0.6354], ["Nb", 0.9979, 0.3493, 0.6657], ["Nb", 0.9138, 0.7569, 0.8249], ["O", 0.1525, 0.2996, 0.961], ["Nb", 0.9938, 0.8216, 0.6603], ["O", 0.9527, 0.6612, 0.6812], ["Nb", 0.9033, 0.5285, 0.7681], ["Nb", 0.3506, 0.0026, 0.9409], ["O", 0.6379, 0.9758, 0.6844], ["Nb", 0.8885, 0.2988, 0.8136], ["O", 0.8749, 0.8537, 0.6848], ["O", 0.9099, 0.9962, 0.9134], ["O", 0.4042, 0.1104, 0.9075], ["O", 0.6383, 0.8501, 0.8022], ["O", 0.3176, 0.1483, 0.6301], ["O", 0.4644, 0.9883, 0.6343], ["O", 0.6024, 0.2408, 0.7234], ["O", 0.1585, 0.9618, 0.6796], ["O", 0.849, 0.5859, 0.7999], ["O", 0.1832, 0.318, 0.6347], ["Nb", 0.3381, 0.5108, 0.7116], ["O", 0.8912, 0.1913, 0.6349], ["O", 0.1874, 0.34, 0.7315], ["O", 0.8474, 0.8313, 0.7772], ["O", 0.03, 0.539, 0.9611], ["O", 0.3493, 0.7231, 0.7996], ["O", 0.1672, 0.8579, 0.6339], ["O", 0.1925, 0.8305, 0.9617], ["O", 0.1847, 0.1271, 0.8696], ["Y", 0.7313, 0.1294, 0.7183], ["O", 0.6841, 0.8435, 0.9607], ["O", 0.6537, 0.017, 0.7612], ["O", 0.4617, 0.7232, 0.8556], ["O", 0.9305, 0.6815, 0.8567], ["O", 0.6515, 0.4589, 0.6854], ["O", 0.362, 0.9351, 0.7671], ["O", 0.517, 0.4994, 0.9593], ["O", 0.165, 0.4622, 0.6838], ["O", 0.8542, 0.6569, 0.6342], ["O", 0.2518, 0.1253, 0.788], ["Nb", 0.0223, 0.4241, 0.8801], ["O", 0.7349, 0.9371, 0.865], ["O", 0.1001, 0.6205, 0.7621], ["Y", 0.7086, 0.459, 0.8614], ["Nb", 0.4796, 0.8187, 0.662], ["O", 0.6134, 0.4226, 0.9046], ["O", 0.8351, 0.3364, 0.7723], ["O", 0.7315, 0.6924, 0.9144], ["O", 0.4942, 0.2762, 0.8531], ["Nb", 0.4914, 0.3084, 0.7117], ["Nb", 0.8185, 0.839, 0.939], ["O", 0.4816, 0.468, 0.6327], ["O", 0.3084, 0.1189, 0.962], ["O", 0.4251, 0.1876, 0.6776]]}, "structure_after_r2scan": {"lattice_angstrom": [[9.567, 5.524, 0.0], [-9.567, 5.524, 0.0], [0.0, 0.0, 47.133]], "sites_fractional": [["Ga", 0.9972, 0.4983, 0.5973], ["Ga", 0.1647, 0.8333, 0.5951], ["Ga", 0.9942, 0.9939, 0.5954], ["Ga", 0.1648, 0.3306, 0.5947], ["Ga", 0.3319, 0.668, 0.5957], ["Ga", 0.3294, 0.161, 0.5908], ["Ga", 0.4987, 0.4985, 0.594], ["Ga", 0.6603, 0.8349, 0.597], ["Ga", 0.4962, 0.9982, 0.5958], ["Ga", 0.6669, 0.3348, 0.5956], ["Ga", 0.8332, 0.6646, 0.5954], ["Ga", 0.8391, 0.1718, 0.5971], ["N", 0.1633, 0.665, 0.5828], ["N", 0.3314, 0.9958, 0.5803], ["N", 0.1602, 0.1621, 0.581], ["N", 0.3316, 0.5001, 0.582], ["N", 0.4973, 0.8337, 0.5813], ["N", 0.4993, 0.3316, 0.5808], ["N", 0.6659, 0.6687, 0.5833], ["N", 0.8294, 1.0, 0.5827], ["N", 0.6673, 0.1662, 0.5836], ["N", 0.8336, 0.4994, 0.5815], ["N", 0.9977, 0.8307, 0.5811], ["N", 0.0022, 0.336, 0.5818], ["Ga", 0.1658, 0.666, 0.541], ["Ga", 0.3332, 0.9984, 0.5395], ["Ga", 0.1647, 0.1658, 0.5398], ["Ga", 0.3328, 0.5003, 0.5404], ["Ga", 0.4999, 0.8336, 0.5404], ["Ga", 0.501, 0.3337, 0.5397], ["Ga", 0.6673, 0.668, 0.5409], ["Ga", 0.8325, 0.0002, 0.541], ["Ga", 0.667, 0.1664, 0.5412], ["Ga", 0.8341, 0.5002, 0.5405], ["Ga", 0.9999, 0.8331, 0.5402], ["Ga", 0.0, 0.334, 0.5405], ["N", 0.0, 0.5, 0.5266], ["N", 0.1667, 0.8333, 0.5266], ["N", 0.0, 0.0, 0.5266], ["N", 0.1667, 0.3333, 0.5266], ["N", 0.3333, 0.6667, 0.5266], ["N", 0.3333, 0.1667, 0.5266], ["N", 0.5, 0.5, 0.5266], ["N", 0.6667, 0.8333, 0.5266], ["N", 0.5, 0.0, 0.5266], ["N", 0.6667, 0.3333, 0.5266], ["N", 0.8333, 0.6667, 0.5266], ["N", 0.8333, 0.1667, 0.5266], ["Ga", 0.0, 0.5, 0.4851], ["Ga", 0.1667, 0.8333, 0.4851], ["Ga", 0.0, 0.0, 0.4851], ["Ga", 0.1667, 0.3333, 0.4851], ["Ga", 0.3333, 0.6667, 0.4851], ["Ga", 0.3333, 0.1667, 0.4851], ["Ga", 0.5, 0.5, 0.4851], ["Ga", 0.6667, 0.8333, 0.4851], ["Ga", 0.5, 0.0, 0.4851], ["Ga", 0.6667, 0.3333, 0.4851], ["Ga", 0.8333, 0.6667, 0.4851], ["Ga", 0.8333, 0.1667, 0.4851], ["N", 0.1667, 0.6667, 0.4715], ["N", 0.3333, 1.0, 0.4715], ["N", 0.1667, 0.1667, 0.4715], ["N", 0.3333, 0.5, 0.4715], ["N", 0.5, 0.8333, 0.4715], ["N", 0.5, 0.3333, 0.4715], ["N", 0.6667, 0.6667, 0.4715], ["N", 0.8333, 1.0, 0.4715], ["N", 0.6667, 0.1667, 0.4715], ["N", 0.8333, 0.5, 0.4715], ["N", 0.0, 0.8333, 0.4715], ["N", 1.0, 0.3333, 0.4715], ["Ga", 0.1667, 0.6667, 0.43], ["Ga", 0.3333, 1.0, 0.43], ["Ga", 0.1667, 0.1667, 0.43], ["Ga", 0.3333, 0.5, 0.43], ["Ga", 0.5, 0.8333, 0.43], ["Ga", 0.5, 0.3333, 0.43], ["Ga", 0.6667, 0.6667, 0.43], ["Ga", 0.8333, 1.0, 0.43], ["Ga", 0.6667, 0.1667, 0.43], ["Ga", 0.8333, 0.5, 0.43], ["Ga", 0.0, 0.8333, 0.43], ["Ga", 1.0, 0.3333, 0.43], ["N", 0.0, 0.5, 0.4164], ["N", 0.1667, 0.8333, 0.4164], ["N", 0.0, 0.0, 0.4164], ["N", 0.1667, 0.3333, 0.4164], ["N", 0.3333, 0.6667, 0.4164], ["N", 0.3333, 0.1667, 0.4164], ["N", 0.5, 0.5, 0.4164], ["N", 0.6667, 0.8333, 0.4164], ["N", 0.5, 0.0, 0.4164], ["N", 0.6667, 0.3333, 0.4164], ["N", 0.8333, 0.6667, 0.4164], ["N", 0.8333, 0.1667, 0.4164], ["Ga", 0.0, 0.5, 0.3749], ["Ga", 0.1667, 0.8333, 0.3749], ["Ga", 0.0, 0.0, 0.3749], ["Ga", 0.1667, 0.3333, 0.3749], ["Ga", 0.3333, 0.6667, 0.3749], ["Ga", 0.3333, 0.1667, 0.3749], ["Ga", 0.5, 0.5, 0.3749], ["Ga", 0.6667, 0.8333, 0.3749], ["Ga", 0.5, 0.0, 0.3749], ["Ga", 0.6667, 0.3333, 0.3749], ["Ga", 0.8333, 0.6667, 0.3749], ["Ga", 0.8333, 0.1667, 0.3749], ["N", 0.1667, 0.6667, 0.3613], ["N", 0.3333, 1.0, 0.3613], ["N", 0.1667, 0.1667, 0.3613], ["N", 0.3333, 0.5, 0.3613], ["N", 0.5, 0.8333, 0.3613], ["N", 0.5, 0.3333, 0.3613], ["N", 0.6667, 0.6667, 0.3613], ["N", 0.8333, 1.0, 0.3613], ["N", 0.6667, 0.1667, 0.3613], ["N", 0.8333, 0.5, 0.3613], ["N", 0.0, 0.8333, 0.3613], ["N", 1.0, 0.3333, 0.3613], ["H", 0.3333, 1.0, 0.3397], ["H", 0.1667, 0.1667, 0.3397], ["H", 0.3333, 0.5, 0.3397], ["H", 0.5, 0.8333, 0.3397], ["H", 0.6667, 0.6667, 0.3397], ["H", 0.6667, 0.1667, 0.3397], ["H", 0.8333, 0.5, 0.3397], ["H", 0.0, 0.8333, 0.3397], ["H", 1.0, 0.3333, 0.3397], ["Ga", 0.0024, 0.5043, 1.0], ["Ga", 0.1696, 0.8336, 0.001], ["Ga", 0.002, 0.0013, 0.0007], ["Ga", 0.1674, 0.3318, 0.9996], ["Ga", 0.3355, 0.6667, 0.0011], ["Ga", 0.3312, 0.1629, 0.0003], ["Ga", 0.5011, 0.4992, 0.9987], ["Ga", 0.6681, 0.8347, 0.0004], ["Ga", 0.5022, 0.0028, 0.9999], ["Ga", 0.6703, 0.339, 0.9987], ["Ga", 0.836, 0.6693, 0.0002], ["Ga", 0.8357, 0.1685, 0.9998], ["N", 0.1698, 0.6677, 0.0145], ["N", 0.3359, 0.9995, 0.0146], ["N", 0.1676, 0.1669, 0.0141], ["N", 0.3347, 0.4984, 0.0128], ["N", 0.5022, 0.8356, 0.0131], ["N", 0.4995, 0.3317, 0.0127], ["N", 0.6665, 0.6667, 0.0134], ["N", 0.8341, 0.0018, 0.0139], ["N", 0.6698, 0.1709, 0.0123], ["N", 0.8364, 0.5036, 0.0137], ["N", 0.0029, 0.8349, 0.0135], ["N", 0.002, 0.3363, 0.013], ["Ga", 0.1668, 0.6668, 0.0554], ["Ga", 0.3337, 0.9999, 0.0554], ["Ga", 0.1669, 0.1668, 0.0552], ["Ga", 0.3336, 0.4993, 0.0547], ["Ga", 0.5004, 0.834, 0.0549], ["Ga", 0.5, 0.3331, 0.0544], ["Ga", 0.6665, 0.6664, 0.0548], ["Ga", 0.8334, 0.0004, 0.0551], ["Ga", 0.6672, 0.1677, 0.0545], ["Ga", 0.8338, 0.5005, 0.0549], ["Ga", 0.0004, 0.8335, 0.0551], ["Ga", 0.0004, 0.334, 0.0547], ["N", 0.0, 0.5, 0.0687], ["N", 0.1667, 0.8333, 0.0687], ["N", 0.0, 0.0, 0.0687], ["N", 0.1667, 0.3333, 0.0687], ["N", 0.3333, 0.6667, 0.0687], ["N", 0.3333, 0.1667, 0.0687], ["N", 0.5, 0.5, 0.0687], ["N", 0.6667, 0.8333, 0.0687], ["N", 0.5, 0.0, 0.0687], ["N", 0.6667, 0.3333, 0.0687], ["N", 0.8333, 0.6667, 0.0687], ["N", 0.8333, 0.1667, 0.0687], ["Ga", 0.0, 0.5, 0.1102], ["Ga", 0.1667, 0.8333, 0.1102], ["Ga", 0.0, 0.0, 0.1102], ["Ga", 0.1667, 0.3333, 0.1102], ["Ga", 0.3333, 0.6667, 0.1102], ["Ga", 0.3333, 0.1667, 0.1102], ["Ga", 0.5, 0.5, 0.1102], ["Ga", 0.6667, 0.8333, 0.1102], ["Ga", 0.5, 0.0, 0.1102], ["Ga", 0.6667, 0.3333, 0.1102], ["Ga", 0.8333, 0.6667, 0.1102], ["Ga", 0.8333, 0.1667, 0.1102], ["N", 0.1667, 0.6667, 0.1238], ["N", 0.3333, 1.0, 0.1238], ["N", 0.1667, 0.1667, 0.1238], ["N", 0.3333, 0.5, 0.1238], ["N", 0.5, 0.8333, 0.1238], ["N", 0.5, 0.3333, 0.1238], ["N", 0.6667, 0.6667, 0.1238], ["N", 0.8333, 1.0, 0.1238], ["N", 0.6667, 0.1667, 0.1238], ["N", 0.8333, 0.5, 0.1238], ["N", 0.0, 0.8333, 0.1238], ["N", 1.0, 0.3333, 0.1238], ["Ga", 0.1667, 0.6667, 0.1653], ["Ga", 0.3333, 1.0, 0.1653], ["Ga", 0.1667, 0.1667, 0.1653], ["Ga", 0.3333, 0.5, 0.1653], ["Ga", 0.5, 0.8333, 0.1653], ["Ga", 0.5, 0.3333, 0.1653], ["Ga", 0.6667, 0.6667, 0.1653], ["Ga", 0.8333, 1.0, 0.1653], ["Ga", 0.6667, 0.1667, 0.1653], ["Ga", 0.8333, 0.5, 0.1653], ["Ga", 0.0, 0.8333, 0.1653], ["Ga", 1.0, 0.3333, 0.1653], ["N", 0.0, 0.5, 0.1789], ["N", 0.1667, 0.8333, 0.1789], ["N", 0.0, 0.0, 0.1789], ["N", 0.1667, 0.3333, 0.1789], ["N", 0.3333, 0.6667, 0.1789], ["N", 0.3333, 0.1667, 0.1789], ["N", 0.5, 0.5, 0.1789], ["N", 0.6667, 0.8333, 0.1789], ["N", 0.5, 0.0, 0.1789], ["N", 0.6667, 0.3333, 0.1789], ["N", 0.8333, 0.6667, 0.1789], ["N", 0.8333, 0.1667, 0.1789], ["Ga", 0.0, 0.5, 0.2204], ["Ga", 0.1667, 0.8333, 0.2204], ["Ga", 0.0, 0.0, 0.2204], ["Ga", 0.1667, 0.3333, 0.2204], ["Ga", 0.3333, 0.6667, 0.2204], ["Ga", 0.3333, 0.1667, 0.2204], ["Ga", 0.5, 0.5, 0.2204], ["Ga", 0.6667, 0.8333, 0.2204], ["Ga", 0.5, 0.0, 0.2204], ["Ga", 0.6667, 0.3333, 0.2204], ["Ga", 0.8333, 0.6667, 0.2204], ["Ga", 0.8333, 0.1667, 0.2204], ["N", 0.1667, 0.6667, 0.234], ["N", 0.3333, 1.0, 0.234], ["N", 0.1667, 0.1667, 0.234], ["N", 0.3333, 0.5, 0.234], ["N", 0.5, 0.8333, 0.234], ["N", 0.5, 0.3333, 0.234], ["N", 0.6667, 0.6667, 0.234], ["N", 0.8333, 1.0, 0.234], ["N", 0.6667, 0.1667, 0.234], ["N", 0.8333, 0.5, 0.234], ["N", 0.0, 0.8333, 0.234], ["N", 1.0, 0.3333, 0.234], ["H", 0.3333, 1.0, 0.2556], ["H", 0.1667, 0.1667, 0.2556], ["H", 0.3333, 0.5, 0.2556], ["H", 0.5, 0.8333, 0.2556], ["H", 0.6667, 0.6667, 0.2556], ["H", 0.6667, 0.1667, 0.2556], ["H", 0.8333, 0.5, 0.2556], ["H", 0.0, 0.8333, 0.2556], ["H", 1.0, 0.3333, 0.2556], ["O", 0.4749, 0.4866, 0.7255], ["Nb", 0.1918, 0.2404, 0.762], ["Nb", 0.9938, 0.1701, 0.9397], ["O", 0.6898, 0.3836, 0.9608], ["O", 0.3049, 0.5998, 0.7434], ["O", 0.3506, 0.6942, 0.6341], ["O", 0.4391, 0.6707, 0.6875], ["O", 0.7962, 0.9483, 0.7349], ["Y", 0.9446, 0.0689, 0.8659], ["O", 0.0727, 0.8889, 0.7428], ["O", 0.9595, 0.2684, 0.8499], ["O", 0.9832, 0.9969, 0.9616], ["O", 0.6845, 0.3655, 0.6339], ["O", 0.0753, 0.8139, 0.8043], ["Y", 0.2825, 0.7475, 0.8693], ["Nb", 0.6257, 0.7808, 0.8413], ["O", 0.1091, 0.5583, 0.8543], ["Nb", 0.3373, 0.311, 0.6497], ["O", 0.8165, 0.0962, 0.8058], ["O", 0.3486, 0.8735, 0.6814], ["O", 0.9062, 0.189, 0.691], ["Nb", 0.487, 0.9071, 0.7887], ["O", 0.5148, 0.0116, 0.8175], ["O", 0.2497, 0.4007, 0.7846], ["Nb", 0.3286, 0.1117, 0.8688], ["O", 0.987, 0.4778, 0.6364], ["O", 0.8548, 0.418, 0.8865], ["O", 0.0142, 0.2609, 0.9047], ["O", 0.3258, 0.3478, 0.687], ["O", 0.8296, 0.6864, 0.9609], ["Nb", 0.1808, 0.9303, 0.7744], ["O", 0.4943, 0.0123, 0.9604], ["Y", 0.8194, 0.0044, 0.6623], ["O", 0.7508, 0.3183, 0.8318], ["O", 0.8084, 0.5618, 0.7404], ["O", 0.3345, 0.2176, 0.7381], ["O", 0.2927, 0.9394, 0.856], ["Nb", 0.1879, 0.6567, 0.9407], ["O", 0.9583, 0.9518, 0.6336], ["O", 0.8967, 0.9061, 0.8326], ["O", 0.1603, 0.5524, 0.9075], ["O", 0.28, 0.8249, 0.915], ["Nb", 0.7853, 0.4898, 0.6633], ["Nb", 0.658, 0.505, 0.9382], ["O", 0.3281, 0.6602, 0.9617], ["Nb", 0.3201, 0.9976, 0.66], ["O", 0.002, 0.1205, 0.769], ["Nb", 0.8038, 0.9635, 0.7742], ["Nb", 0.208, 0.5554, 0.7793], ["O", 0.6763, 0.6388, 0.8392], ["O", 0.0401, 0.4415, 0.8018], ["O", 0.8491, 0.3832, 0.6842], ["O", 0.8536, 0.1696, 0.9601], ["Y", 0.8593, 0.777, 0.7283], ["O", 0.6355, 0.8545, 0.6358], ["Nb", 0.9867, 0.3511, 0.6659], ["Nb", 0.8942, 0.7402, 0.8238], ["O", 0.1465, 0.2953, 0.9609], ["Nb", 0.9879, 0.8261, 0.6604], ["O", 0.9349, 0.6669, 0.6835], ["Nb", 0.8837, 0.5095, 0.7684], ["Nb", 0.3446, 0.9985, 0.9408], ["O", 0.6263, 0.9706, 0.6848], ["Nb", 0.8665, 0.2797, 0.8125], ["O", 0.8711, 0.8618, 0.6847], ["O", 0.9036, 0.9931, 0.9132], ["O", 0.3848, 0.104, 0.9073], ["O", 0.6197, 0.832, 0.8017], ["O", 0.3163, 0.1468, 0.63], ["O", 0.4598, 0.9857, 0.6345], ["O", 0.5931, 0.2382, 0.7227], ["O", 0.1533, 0.9631, 0.6795], ["O", 0.8256, 0.5643, 0.8003], ["O", 0.1824, 0.3142, 0.6343], ["Nb", 0.3272, 0.5065, 0.7114], ["O", 0.8853, 0.1934, 0.6354], ["O", 0.1735, 0.3315, 0.7309], ["O", 0.8311, 0.8126, 0.7769], ["O", 0.0273, 0.5396, 0.9614], ["O", 0.3288, 0.7071, 0.8001], ["O", 0.1602, 0.8561, 0.6341], ["O", 0.188, 0.8284, 0.9617], ["O", 0.1639, 0.1149, 0.8693], ["Y", 0.714, 0.1199, 0.7195], ["O", 0.6792, 0.8413, 0.9609], ["O", 0.6365, 0.003, 0.7617], ["O", 0.4491, 0.7105, 0.855], ["O", 0.9156, 0.6679, 0.8555], ["O", 0.6386, 0.4605, 0.6856], ["O", 0.3435, 0.9207, 0.7674], ["O", 0.5127, 0.4976, 0.9594], ["O", 0.1558, 0.4564, 0.6839], ["O", 0.8502, 0.6583, 0.6346], ["O", 0.2272, 0.1061, 0.7864], ["Nb", 0.0108, 0.4151, 0.8791], ["O", 0.7162, 0.9244, 0.8659], ["O", 0.0801, 0.6094, 0.7614], ["Y", 0.6917, 0.4448, 0.8599], ["Nb", 0.4708, 0.8153, 0.662], ["O", 0.607, 0.4189, 0.9046], ["O", 0.8133, 0.3153, 0.7712], ["O", 0.7262, 0.6897, 0.9143], ["O", 0.4746, 0.2663, 0.8531], ["Nb", 0.4806, 0.3064, 0.7121], ["Nb", 0.8128, 0.8362, 0.9389], ["O", 0.4789, 0.4657, 0.633], ["O", 0.3042, 0.1146, 0.9625], ["O", 0.4161, 0.1846, 0.6777]]}, "definitions": "The barrier for holes is the channel's valence edge less the insulator's, and that for electrons is the insulator's conduction edge less the channel's. By our own rule, the glass's valence edge passes over one filled level for every 20 anions, which in oxides usually puts it 0.2 to 0.7 eV under the highest, and with nitrogen can put it further. Its conduction edge passes over up to as many empty levels that are spread over fewer than ten atoms.", "run_times": ["r²SCAN and HSE06 on the channel's crystal (4 atoms): 11 s on 16 vCPUs (Intel Xeon).", "melt, quench and vibrations of the glass with PET-MAD, 6 runs (99 atoms): 2,454 to 2,585 s each on 4 vCPUs (AMD EPYC).", "r²SCAN relaxation of the glass in the DFT code, 6 runs (99 atoms): 217 to 1,347 s each on 16 vCPUs (AMD EPYC, Intel Xeon).", "levels of the glass in the DFT code, once with HSE06 and twice with dielectric-dependent PBE0, 6 runs (99 atoms): 314 to 1,065 s each on 16 vCPUs (AMD EPYC, Intel Xeon).", "melt and quench of the insulator on the channel with PET-MAD, 10 runs (276 atoms): 580 to 2,749 s each on 16 vCPUs (AMD EPYC, Intel Xeon).", "r²SCAN relaxation of the stack in the DFT code, 10 runs (366 atoms): 575 to 932 s each on 16 vCPUs (Intel Xeon)."]}